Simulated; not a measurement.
{"material": "amorphous Ta₄₃Zr₃₈Ti₁₉ oxide", "nominal_atomic_percent": {"O": 68.9, "Ta": 13.37, "Ti": 5.91, "Zr": 11.82}, "how_its_cells_were_made": "The learned potential PET-MAD-S 1.6 cooled 6 melts of about 102 atoms (starting temperature 4200 to 4400 K) at 91 to 97 K/ps, with its pressure corrected to DFT's, to 45% of their starting temperature, and then to 300 K in a few ps. VASP, in r²SCAN+rVV10 without spin, then relaxed each glass's atoms and volume at 0 K. Springs kept the hot anions from pairing. So fast a quench leaves more disorder than a real glass has, and the composition may really crystallise or unmix.", "cell": "Number 3 of 6. One cell's values scatter about the glass's.", "atoms_in_the_cell": {"O": 71, "Ta": 14, "Ti": 6, "Zr": 12}, "structure": {"method": "A learned potential's quench, last relaxed in r²SCAN+rVV10 by our DFT code.", "cubic_cell_side_angstrom": 11.007, "positions_angstrom": {"O": [[9.75, 1.85, 3.32], [3.11, 10.12, 4.33], [2.91, 9.66, 6.78], [6.93, 6.71, 9.67], [2.14, 1.14, 5.75], [8.31, 3.29, 1.19], [8.05, 0.04, 9.18], [0.62, 1.19, 1.12], [10.48, 2.07, 5.48], [10.29, 8.32, 7.93], [4.86, 8.14, 7.35], [1.37, 5.16, 0.58], [10.58, 10.45, 10.38], [6.23, 7.66, 4.84], [1.07, 1.57, 9.09], [0.87, 7.47, 10.62], [7.87, 3.86, 9.09], [1.82, 2.67, 3.5], [9.22, 8.43, 10.52], [10.21, 5.37, 9.38], [5.55, 7.6, 1.41], [7.01, 9.33, 0.29], [0.02, 10.91, 6.58], [3.86, 4.95, 2.08], [10.67, 4.85, 4.51], [5.46, 5.55, 5.99], [9.04, 9.41, 5.47], [6.21, 10.17, 5.53], [6.47, 5.12, 0.86], [8.84, 0.57, 1.06], [10.76, 6.16, 6.68], [4.36, 1.27, 3.08], [3.76, 5.88, 10.68], [2.63, 7.33, 8.7], [2.74, 6.0, 5.98], [5.99, 5.05, 3.61], [8.0, 10.95, 3.86], [4.32, 9.05, 10.18], [5.05, 10.83, 8.24], [10.19, 2.98, 10.66], [1.7, 9.71, 9.3], [6.92, 2.23, 3.62], [1.3, 3.69, 6.63], [7.6, 8.77, 7.57], [4.97, 1.3, 5.44], [3.75, 3.66, 5.14], [3.01, 3.0, 0.83], [5.09, 2.95, 10.22], [5.41, 3.0, 1.68], [7.66, 3.91, 6.1], [5.74, 9.89, 3.08], [3.5, 1.0, 10.11], [5.77, 0.48, 0.65], [8.33, 7.87, 2.35], [3.66, 7.53, 4.13], [0.2, 7.11, 3.18], [1.81, 4.9, 8.71], [6.49, 1.91, 7.95], [2.09, 5.29, 3.57], [8.98, 5.84, 0.81], [3.55, 2.5, 7.69], [4.8, 5.11, 8.42], [8.33, 1.01, 6.47], [3.26, 10.76, 1.22], [0.96, 8.39, 5.48], [10.96, 3.75, 2.19], [8.68, 7.0, 4.74], [0.12, 10.65, 4.04], [8.31, 4.73, 3.59], [7.85, 6.32, 6.91], [10.01, 3.13, 7.72]], "Ta": [[8.98, 4.38, 10.49], [6.02, 0.58, 4.04], [4.76, 1.69, 8.77], [4.78, 4.47, 0.4], [10.02, 2.05, 1.41], [4.24, 1.39, 1.04], [9.62, 0.36, 4.93], [10.94, 8.69, 9.62], [0.08, 4.75, 7.78], [6.99, 3.74, 2.54], [3.46, 8.94, 8.53], [1.98, 4.16, 2.02], [1.51, 10.14, 5.33], [8.56, 10.29, 10.74]], "Ti": [[2.05, 6.1, 10.13], [3.39, 1.96, 4.67], [7.23, 5.6, 5.16], [8.07, 2.84, 7.4], [0.05, 3.16, 4.08], [8.94, 7.92, 6.69]], "Zr": [[3.44, 4.53, 7.11], [6.08, 6.56, 7.9], [0.73, 1.74, 7.16], [4.45, 8.86, 5.31], [1.0, 6.46, 4.93], [7.59, 8.8, 4.0], [9.56, 6.24, 2.86], [4.11, 5.62, 4.17], [6.95, 10.73, 7.41], [7.31, 7.23, 0.52], [5.03, 9.44, 1.03], [1.56, 0.4, 10.52]]}}, "density": {"method": "The volume that VASP's r²SCAN+rVV10 gave after the learned potential's quench.", "known_error": "It was 4% from the measured density (root mean square) in 45 oxide glasses and dense films.", "g_per_cm3": 6.29}, "thermal_conductivity": {"method": "Calculated by the harmonic theory of Allen and Feldman, in r²SCAN+rVV10 without spin, by our plane-wave PAW DFT code. That relaxed the cell's atoms again at its volume, to 0.003 eV/Å, and found its force constants by perturbation theory, at 500 eV and Γ. They were interpolated to 4×4×4 wavevectors, with the long-ranged forces of the Born charges. A mode's diffusivity sums its couplings to the others by the heat flux, and we gave that sum's delta function a Gaussian's standard deviation of 1.1 meV, which is four spacings of the lower half of the modes. The modes have Bose–Einstein statistics, and the structure is frozen at every temperature. Anharmonicity, the long free paths of sound waves, any electrons' heat and a film's interfaces are left out.", "known_error": "It usually reads low, and it failed its check on films. For about 55 bulk oxide glasses at room temperature, it gave a median 0.8 of the measured value, and 0.65 to 1.1 for eight in ten. About a quarter of those were measured as diffusivities, which we multiplied by our own heat capacities. For 19 oxide and nitride films the median was 0.8 too, but that range was 0.5 to 1.6, and it predicted the changes between one laboratory's films no better than assuming none. In–Zn and In–Ga–Zn oxides read 0.45 to 0.75, and no oxide of Hf or Zr could be checked. Other temperatures are nearly unchecked, and the cold values can be much lower still, as Si₃N₄'s was at 100 K.", "at_300_k_w_per_m_k": 0.833, "along_x_y_and_z_at_300_k_w_per_m_k": [0.824, 0.864, 0.811], "by_temperature_w_per_m_k": {"100 K": 0.414, "150 K": 0.572, "200 K": 0.687, "250 K": 0.771, "300 K": 0.833, "400 K": 0.912, "500 K": 0.957, "600 K": 0.985}}, "dielectric_response": {"method": "Perturbation theory in r²SCAN+rVV10 by our DFT code, on a shifted 2×2×2 mesh, with the ions' part from the harmonic modes at Γ. One soft mode can dominate that part in a cell.", "known_error": "These weren't themselves checked against measurements. In 356 oxide cells both constants were a median 2% above those of a method in VASP, whose static constant erred by about 25% against measured oxides. That one was 1.6 to 1.8 times too high for five of nine films with much La or Zr, and only 0.4 to 0.6 of the four highest measured constants, those of Nb₂O₅, SrTa₂O₆, LaLuO₃ and a bismuth borate.", "electronic_dielectric_constant": 4.6, "static_dielectric_constant": 23.7, "mean_born_charges_e": {"O": -2.51, "Ta": 6.03, "Ti": 5.09, "Zr": 5.28}}, "run_times": ["r²SCAN+rVV10 relaxation, perturbation theory with a field and Allen–Feldman sums in our DFT code (103 atoms): 665 s on 16 vCPUs (AMD EPYC)."]}